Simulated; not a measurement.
{"formula": "RbBa2VF8", "space_group": "P2/m", "property": "relaxed structure and formation energy", "method": {"name": "r²SCAN+U (U = 1 eV on V)", "program": "dft", "known_error": "On oxides and halides with a U in our tests, it missed measured formation enthalpies by 0.03 eV per atom and volumes by 1% on average. Its competing phases and elements may have used any of our builds. Put on one zero, their energies agreed within 0.13 meV per atom in nine of ten, but about one magnetic run in fifty ended in another state."}, "notes": ["A learned potential took the relaxation's first steps, and DFT finished it. No distortion of lower symmetry was looked for, except any that an order of spins or orbitals brings, so the crystal may be unstable against one.", "The hull is built from a list of measured and predicted phases of these elements, in the same method. Most of those were relaxed by a learned potential and then loosely by DFT, which in a few left the potential's cell as it was.", "The energies of the metals with a U, and of O₂, F₂ and Cl₂, each have a shift that is fitted to measured formation enthalpies.", "In our tests on fluorides of Cr and Co, the method favoured the metal's higher valence by about 0.2 eV per metal atom, which bears on the energy above the hull.", "A label such as F1 counts that element's sites, in the structure's order.", "The formation energy is relative to bcc Rb, bcc Ba, V's fitted energy and F₂'s fitted energy.", "Our list of phases has no other structure of this formula, so none was compared.", "In our tests on five chlorides and bromides, the gap in r²SCAN with a U was up to 1.5 eV too narrow. We have tested no fluoride, whose gap may be several eV too narrow.", "r²SCAN+U can choose the wrong magnetic order, or give one to a crystal that really has none."], "caution": "Some of these results are doubtful; see the notes after them.", "structure": {"cell": {"a": 4.554, "b": 8.333, "c": 5.67, "beta": 99.75}, "sites": [["Rb", "1a", 0, 0, 0], ["Ba", "2l", 0.5, 0.2585, 0.5], ["V", "1b", 0, 0.5, 0], ["F", "2m", 0.4307, 0, 0.7244], ["F", "2n", 0.3901, 0.5, 0.198], ["F", "4o", 0.0675, 0.3236, 0.7785]], "relaxed_in": "r²SCAN+U (U = 1 eV on V)", "before_relaxation": {"source": "a calculated one from the Alexandria database", "space_group": "P2/m", "cell": {"a": 4.639, "b": 8.436, "c": 5.769, "beta": 99}, "sites": [["Rb", "1a", 0, 0, 0], ["Ba", "2l", 0.5, 0.2586, 0.5], ["V", "1b", 0, 0.5, 0], ["F", "2m", 0.4421, 0, 0.7275], ["F", "2n", 0.3872, 0.5, 0.1994], ["F", "4o", 0.0679, 0.3229, 0.7771]]}}, "values": {"formation_energy_eV_per_atom": -3.626, "energy_above_hull_meV_per_atom": 97, "band_gap_eV": 1.93, "gap_is_direct": true, "least_direct_gap_eV": 1.93, "density_g_per_cm3": 4.41, "volume_Å3_per_atom": 17.67, "magnetic_order": "ferromagnetic", "kind_of_order_is_decided_in_this_method": false, "net_moment_μB_per_formula_unit": 2.0, "dimensions_of_bonding": 3, "is_polar": false, "nearest_neighbours_Å": {"V–F": 1.93, "Ba–F": 2.55, "Rb–F": 2.71}, "neighbours": {"Rb": "8 F (2 at 2.71, 2 at 2.79 and 4 at 3.01 Å)", "Ba": "8 F at 2.55 to 2.84 Å [distorted BaF₈ cube]", "V": "6 F (2 at 1.93 and 4 at 1.99 Å) [VF₆ octahedron, angles 82 to 98°]", "F1": "2 Ba at 2.55 Å and 2 Rb at 2.71 and 2.79 Å", "F2": "1 V at 1.93 Å and 2 Ba at 2.64 Å", "F3": "1 V at 1.99 Å, 2 Ba at 2.78 and 2.84 Å and 1 Rb at 3.01 Å"}, "shortest_distances_of_other_pairs_Å": {"Ba–V": 3.88, "Rb–Ba": 3.96}, "lowest_mixture_of_other_formulas": [{"formula": "RbBaVF6", "space_group": "P3m1", "share_of_atoms": 0.75, "formation_energy_eV_per_atom": -3.565, "structure_is_from": "Alexandria"}, {"formula": "BaF2", "space_group": "Fm-3m", "share_of_atoms": 0.25, "formation_energy_eV_per_atom": -4.197, "structure_is_from": "the Materials Project"}], "energy_above_that_mixture_meV_per_atom": 97}, "notes_on_the_results": {"notes": ["The lowest orders that were compared lie within 1 meV per magnetic atom of each other, so in this method the crystal would order only below about 10 K, if at all, unless other pairs of spins couple more strongly.", "Through its 8 F, Ba shares edges with 4 Ba and 2 V, and corners with 2 V. Through its 6 F, V shares edges with 4 Ba, and corners with 4 Ba. That count leaves out Rb.", "The magnetic order is undecided, since the lowest states are too close to rank with confidence.", "Occupations of the d shells' natural orbitals, out of 1 for each spin, with U = 1 eV on V: V, majority 0.99 × 2, 0.20, 0.19, 0.10 and minority 0.18, 0.17, 0.08, 0.07 × 2.", "The electrons with a U may settle in several states, and this is the lowest that a search found in this cell.", "The band gap is direct, at the zone-boundary point k = (0.5, 0.5, −0.5). Both edges of the gap belong to the majority spin. The conduction bands are as low at the zone-boundary point k = (0.5, 0, −0.5), to within 0.01 eV. Here k is in the reciprocal axes of the conventional cell."]}, "run_times": {"relaxation_and_ground_state": ["The learned potential PET-OMat, first guess at the structure, which DFT may not use (12 atoms): 9 s on 4 vCPUs (AMD EPYC).", "r²SCAN+U single point, 16 runs: from 12 s (12 atoms, 40 k-points, light settings) to 34 s (24 atoms, 24 k-points, spin-polarised, light settings) on 4 vCPUs (Intel Xeon), summing to 6.7 min.", "r²SCAN+U single point, 3 runs (spin-polarised): from 18 s (12 atoms, 180 k-points) to 37 s (24 atoms, 96 k-points) on 16 vCPUs (Intel Xeon), summing to 79 s.", "r²SCAN+U search for the lowest filling of the orbitals, 2 runs (12 atoms, 12 k-points, spin-polarised, light settings): 14 s to 3.4 min each on 4 vCPUs (Intel Xeon).", "r²SCAN+U relaxation (12 atoms, 40 k-points, spin-polarised, 7 steps): 23 s on 16 vCPUs (Intel Xeon).", "r²SCAN+U single point with band energies, 2 runs (12 atoms, 192 k-points, spin-polarised): 21 s (bands at 35 k-points) and 60 s (bands at 108 k-points) on 16 vCPUs (Intel Xeon).", "Together these used 91 vCPU-minutes."]}}